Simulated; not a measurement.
{"formula": "HfFeAl4", "space_group": "Pmma", "property": "magnetic ground state among collinear orders", "method": {"name": "r²SCAN", "program": "dft", "known_error": "On metals of V to Ni other than oxides and halides in our tests, it told rightly whether a magnet has a net moment or is an antiferromagnet in 82 of 96, made strong magnets' net moments 14% too large on average, and gave moments to 13 of 22 that have no magnetic order. Its competing phases and elements may have used any of our builds. Put on one zero, their energies agreed within 0.13 meV per atom in nine of ten, but about one magnetic run in fifty ended in another state."}, "notes": ["The moments are spins alone, and a site's is that within a sphere whose radius is about 0.4 of its atom's shortest bond.", "The values with spin–orbit coupling rest on a further run, with no atom moved and the spins started along c. All the others leave it out.", "r²SCAN puts the magnetic metals Cr, Fe and Co too low in energy beside many of their compounds, so one that has been made can seem unstable, most of all where that element is among its competing phases.", "Plain r²SCAN's moments in the antiferromagnetic metals that we tested were about right where the measured ones are large, but 1 to 2 μB too high where those are about 2 μB or less. Plain r²SCAN also gives moments, small or large, to many metals that have no magnetic order."], "values": {"magnetic_order": "antiferromagnetic", "kind_of_order_is_decided_in_this_method": true, "net_moment_μB_per_formula_unit": 0.0, "site_moments_μB": {"Fe": [0.86, -0.86]}, "with_spin_orbit": {"sizes_of_spin_moments_μB": {"Fe": 0.78}}, "without_it_on_the_same_k_points": {"sizes_of_spin_moments_μB": {"Fe": 0.78}}}, "structure": {"cell": {"a": 7.428, "b": 3.916, "c": 6.446}, "sites": [["Hf", "2e", 0.25, 0, 0.3882], ["Fe", "2e", 0.25, 0, 0.7891], ["Al", "2a", 0, 0, 0], ["Al", "2f", 0.25, 0.5, 0.0456], ["Al", "4j", 0.0652, 0.5, 0.6868]], "relaxed_in": "r²SCAN", "starting_structure": "a calculated one from the Alexandria database"}, "ground_state": {"method": "r²SCAN", "program": "dft", "energy_above_hull_meV_per_atom": 141}, "notes_on_the_results": {"notes": ["Spins are opposed in all of the Fe–Fe pairs at 3.92 Å and in none at 4.60 Å. The spins form alternating (010) layers, 3.9 Å apart.", "This is the lowest state found from eight collinear starts. With the two compared states relaxed and with the full k-points, this state lies 7.7 meV per Fe below the state without moments."]}}